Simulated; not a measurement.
{"material": "H-WTe₂ on H-MoTe₂, antiparallel", "series": ["One layer on H-MoTe₂, antiparallel, on a common lattice: the upper layer changes", "H-WTe₂ on one layer, antiparallel, on a common lattice: the lower layer changes"], "method": "Plane-wave PAW DFT in VASP, with static nuclei and a dipole correction, for a free-standing stack. It's relaxed in r²SCAN+rVV10 at 380 eV and 12×12 k-points, and again in each of rev-vdW-DF2, optB86b-vdW and LDA, on that method's own lattice. The layers are strained to one lattice, at which their tensions cancel, so there is no moiré. HSE06-D3(BJ) gives single points on the r²SCAN+rVV10 structures, at 350 eV and 9×9 k-points. Levels are generalised Kohn–Sham ones, on the mesh and the lines of symmetry, or for HSE06 on its mesh and at the main method's edges and valleys. Spin–orbit coupling is left out unless it's named, and starts with spin were tried in r²SCAN+rVV10. Each layer's type of structure is assumed, and it may never have been made in that form. The whole upper layer is shifted along the cell's long diagonal, and at each shift only its mean place in the plane is held. Each stacking keeps its symmetry, which in the hollows is threefold. Barriers and stresses are read from a Fourier series through those energies and slopes. Real bilayers switch by moving their walls, so the barrier gives no coercive field. The FFT grids are set by hand, so that compared runs share them, and VASP warns wherever one is under its accurate size.", "definitions": "In the eclipsed stacking the facing anions lie over each other, and the hollow ones are a third and two thirds of the cell's long diagonal from it. A stacking's letters are its planes' sites from the bottom, with capitals for the anions and a space between layers. Two layers are parallel if the sites run the same way from the first plane of each to its second. The binding energy is against the layers alone on the same lattice, per area of one interface, and a spacing is between the facing planes of atoms. The potential's step is the electrostatic potential in the vacuum above less that below, and so is positive where the dipole points up. An electron's vacuum level is that much higher below than above. The polarisation is the dipole per area, which is ε₀ times the step. The moved electrons are those that cross the middle of a gap as the layers are put together.", "known_errors": ["Against measurements, r²SCAN+rVV10's mean absolute error, as a share of their mean, is 16% for the steps of BN's and four dichalcogenides' parallel stacks of 2 to 6 layers (chiefly Wang et al., arXiv:2108.07659, and Cao et al., arXiv:2407.20303; 14 values, mostly too low; 18% in changes between like cases, with 13 of 16 the right way; mark met); 2.8% for a BN bilayer's steps up to 1.7 GPa (arXiv:2609.30491; 5 values, mostly too high; 13% in changes between like cases, with 10 of 10 the right way; mark met); 6% for the splittings at K between the layers of WSe₂ (2 values; 36% in changes between like cases, with 1 of 1 the right way; mark met); 7% for bilayers' shear modes (10 values, mostly too low; 29% in changes between like cases, with 4 of 4 the right way; mark met); 6% for their breathing modes (7 values, mostly too low; 48% in changes between like cases, with 5 of 5 the right way; mark met); 51% for a shear wall's width in WS₂ (Weston et al., arXiv:1911.12664, who don't define it; 1 value, too high; mark missed); 0.3% for hexagonal layers' lattice constants, against their bulk crystals' (11 values, mostly too high; 2.2% in changes between like cases, with 53 of 53 the right way; mark met); 1.6% for the distances between layers' middles, against their bulk crystals' (13 values, mostly too high; 3.4% in changes between like cases, with 67 of 67 the right way; mark met). The marks are our own, and were set beforehand.", "Barriers and binding energies weren't checked against measurements. In an early sample of these bilayers, the bridge's energy differs from the RPA's by 6% (40 cases, and 30% at worst) in r²SCAN+rVV10, and by 77% (40 cases, mostly above, and 124% at worst) in HSE06-D3(BJ). Neither the RPA nor HSE06-D3(BJ) has its own spacings, on which that energy depends steeply.", "The LDA has no long-range dispersion. Its binding energies in an early sample of bilayers differ from r²SCAN+rVV10's by 34% (144 cases, mostly below, and 50% at worst).", "In an early sample, Quantum ESPRESSO differs from VASP by 7% (47 cases, mostly below, and at worst −9.9 against +1.9 mV) in the step, and 11% (56 cases, mostly below, and 18% at worst) in the bridge's energy. Each such percentage is the sum of the differences' sizes over the sum of the values'. A later case can differ by more than the sample's worst.", "A Janus layer's own step differs between the codes through Quantum ESPRESSO's potentials, which were made for PBE. In one MoSSe layer its step is 11% under VASP's with PseudoDojo's and 5% over with SG15's, while harder potentials move VASP's by under 2%.", "Band edges and gaps weren't checked against measurements. These methods' gaps, HSE06's included, are usually under a free layer's quasiparticle gap."], "layers_from_the_bottom": [{"layer": "H-MoTe₂", "structure": "trigonal prismatic (H)", "r²SCAN+rVV10": {"own_lattice_constant_A": 3.536, "strain_percent": 0.06, "size_of_its_own_step_V": 0.0}}, {"layer": "H-WTe₂", "structure": "trigonal prismatic (H)", "r²SCAN+rVV10": {"own_lattice_constant_A": 3.541, "strain_percent": -0.06, "size_of_its_own_step_V": 0.0}}], "symmetry": "The two hollow stackings aren't related by symmetry, so they can differ in energy, and their dipoles needn't be opposite.", "lattice_constant_A": {"r²SCAN+rVV10": 3.538, "rev-vdW-DF2": 3.527, "optB86b-vdW": 3.523, "LDA": 3.47}, "binding_energy_in_the_lower_hollow_meV_per_A2": {"r²SCAN+rVV10": 22.33, "LDA": 15.71}, "stackings": {"first hollow": {"sites": "AbA BaB", "spacing_A": {"r²SCAN+rVV10": 3.533, "rev-vdW-DF2": 3.403, "optB86b-vdW": 3.407, "LDA": 3.283}, "potential's_step_mV": {"r²SCAN+rVV10": 36.6, "rev-vdW-DF2": 43.6, "optB86b-vdW": 43.6, "LDA": 48.2, "HSE06-D3(BJ)": 29.6}, "upward_force_left_on_the_upper_layer_eV_per_A_per_cell": {"HSE06-D3(BJ)": -0.216}, "electrons_moved_up_1e12_per_cm2": {"r²SCAN+rVV10": [-1.04]}, "shear_mode_of_rigid_layers_per_cm": {"r²SCAN+rVV10": 15.6, "optB86b-vdW": 17.2, "LDA": 19.8}, "breathing_mode_of_rigid_layers_per_cm": {"r²SCAN+rVV10": 23.6, "rev-vdW-DF2": 25.3, "optB86b-vdW": 25.1, "LDA": 26.9}, "gap_eV": {"r²SCAN+rVV10": 1.017, "rev-vdW-DF2": 0.946, "rev-vdW-DF2 with spin–orbit coupling": 0.684, "optB86b-vdW": 0.948, "LDA": 0.949, "HSE06": 1.323}, "valence_and_conduction_edges_against_the_vacuum_above_eV": {"r²SCAN+rVV10": [-4.878, -3.861], "rev-vdW-DF2": [-4.901, -3.955], "rev-vdW-DF2 with spin–orbit coupling": [-4.652, -3.968], "optB86b-vdW": [-4.85, -3.902], "LDA": [-4.951, -4.003], "HSE06": [-4.992, -3.669]}, "their_places": {"r²SCAN+rVV10": ["K, with 10% and 90% on the layers from the bottom", "K, with 100% and 0% on the layers from the bottom"], "rev-vdW-DF2 with spin–orbit coupling": ["K, with 4% and 96% on the layers from the bottom", "0.57 of the way from Γ to K, with 60% and 40% on the layers from the bottom"], "HSE06": ["K, with 9% and 91% on the layers from the bottom", "K, with 100% and 0% on the layers from the bottom"]}}, "second hollow": {"sites": "AbA CbC", "energy_over_the_first_hollow_meV_per_cell": {"r²SCAN+rVV10": 38.42, "LDA": 63.78, "HSE06-D3(BJ)": 72.77}, "spacing_A": {"r²SCAN+rVV10": 3.733, "rev-vdW-DF2": 3.615, "optB86b-vdW": 3.623, "LDA": 3.579}, "potential's_step_mV": {"r²SCAN+rVV10": 34.4, "rev-vdW-DF2": 41.2, "optB86b-vdW": 41.0, "LDA": 42.1, "HSE06-D3(BJ)": 28.6}, "upward_force_left_on_the_upper_layer_eV_per_A_per_cell": {"HSE06-D3(BJ)": -0.182}, "electrons_moved_up_1e12_per_cm2": {"r²SCAN+rVV10": [-0.97]}, "shear_mode_of_rigid_layers_per_cm": {"r²SCAN+rVV10": 8.3, "optB86b-vdW": 8.9, "LDA": 8.0}, "breathing_mode_of_rigid_layers_per_cm": {"r²SCAN+rVV10": 20.2, "rev-vdW-DF2": 20.9, "optB86b-vdW": 20.8, "LDA": 19.3}, "gap_eV": {"r²SCAN+rVV10": 1.011, "rev-vdW-DF2": 0.985, "rev-vdW-DF2 with spin–orbit coupling": 0.714, "optB86b-vdW": 0.993, "LDA": 1.027, "HSE06": 1.32}, "valence_and_conduction_edges_against_the_vacuum_above_eV": {"r²SCAN+rVV10": [-4.879, -3.868], "rev-vdW-DF2": [-4.907, -3.922], "rev-vdW-DF2 with spin–orbit coupling": [-4.636, -3.922], "optB86b-vdW": [-4.856, -3.863], "LDA": [-4.967, -3.939], "HSE06": [-4.994, -3.674]}, "their_places": {"r²SCAN+rVV10": ["K, with 1% and 99% on the layers from the bottom", "K, with 100% and 0% on the layers from the bottom"], "rev-vdW-DF2 with spin–orbit coupling": ["K, with 1% and 99% on the layers from the bottom", "K, with 99% and 1% on the layers from the bottom"], "HSE06": ["K, with 1% and 99% on the layers from the bottom", "K, with 100% and 0% on the layers from the bottom"]}}, "bridge": {"sites": "midway between the hollows", "energy_over_the_first_hollow_meV_per_cell": {"r²SCAN+rVV10": 35.28, "LDA": 53.89, "HSE06-D3(BJ)": 71.19}, "spacing_A": {"r²SCAN+rVV10": 3.738, "LDA": 3.559}, "potential's_step_mV": {"r²SCAN+rVV10": 31.9, "LDA": 39.4, "HSE06-D3(BJ)": 26.5}, "upward_force_left_on_the_upper_layer_eV_per_A_per_cell": {"HSE06-D3(BJ)": -0.182}}, "eclipsed": {"sites": "AbA AcA", "energy_over_the_first_hollow_meV_per_cell": {"r²SCAN+rVV10": 92.14, "LDA": 105.49, "HSE06-D3(BJ)": 195.34}, "spacing_A": {"r²SCAN+rVV10": 4.235, "rev-vdW-DF2": 4.136, "optB86b-vdW": 4.138, "LDA": 4.15}, "potential's_step_mV": {"r²SCAN+rVV10": 17.9, "rev-vdW-DF2": 21.1, "optB86b-vdW": 20.8, "LDA": 19.0, "HSE06-D3(BJ)": 13.1}, "upward_force_left_on_the_upper_layer_eV_per_A_per_cell": {"HSE06-D3(BJ)": -0.14}}}, "sliding_between_the_hollows": {"change_in_the_step_from_the_first_to_the_second_mV": {"r²SCAN+rVV10": -2.2, "rev-vdW-DF2": -2.4, "optB86b-vdW": -2.6, "LDA": -6.1, "HSE06-D3(BJ)": -1.0}, "half_the_change_in_polarisation_pC_per_m": {"r²SCAN+rVV10": 0.01, "rev-vdW-DF2": 0.011, "optB86b-vdW": 0.012, "LDA": 0.027, "HSE06-D3(BJ)": 0.004}, "methods_agree_on_that_change's_sign": "yes", "methods_agree_on_the_lower_hollow": "yes", "barrier_from_the_lower_hollow_meV_per_cell": {"r²SCAN+rVV10": 40.84, "LDA": 65.02}, "barrier_from_the_lower_hollow_meV_per_A2": {"r²SCAN+rVV10": 3.766, "LDA": 6.237}, "barrier_from_the_higher_hollow_meV_per_cell": {"r²SCAN+rVV10": 2.42, "LDA": 1.24}, "largest_shear_stress_out_of_the_lower_hollow_MPa": {"r²SCAN+rVV10": 689.0, "LDA": 1118.0}}, "r²SCAN+rVV10_along_the_long_diagonal": {"shift_from_the_eclipsed_stacking_A": [0.0, 1.021, 2.043, 2.554, 3.064, 3.575, 4.086, 5.107], "energy_meV_per_cell": [92.14, 61.24, 0.0, 15.67, 35.28, 40.8, 38.42, 68.21], "spacing_A": [4.235, 3.95, 3.533, 3.617, 3.738, 3.759, 3.733, 4.005], "potential's_step_mV": [17.9, 24.9, 36.6, 34.6, 31.9, 33.0, 34.4, 24.2]}, "r²SCAN+rVV10_structure_in_the_first_hollow": {"cell_A": [[3.0644, -1.7692, 0.0], [3.0644, 1.7692, 0.0], [0.0, 0.0, 25.0]], "fractional_positions": {"Te": "0.0000 0.0000 0.2854; 0.0000 0.0000 0.4292; 0.3333 0.3333 0.5705; 0.3333 0.3333 0.7146", "Mo": "0.3333 0.3333 0.3572", "W": "0.0000 0.0000 0.6426"}}, "run_times": ["r²SCAN+rVV10 relaxation in VASP, 15 runs (3 to 6 atoms): 46 to 342 s each on 8 vCPUs (AMD EPYC, Intel Xeon).", "r²SCAN+rVV10 relaxation in VASP, 6 runs (6 atoms): 345 to 695 s each on 16 vCPUs (AMD EPYC, Intel Xeon).", "r²SCAN+rVV10 single point and bands in VASP, 2 runs (6 atoms): 113 to 155 s each on 16 vCPUs (AMD EPYC, Intel Xeon).", "r²SCAN+rVV10 single points in VASP, 2 runs (6 atoms): 397 to 650 s each on 8 vCPUs (AMD EPYC).", "rev-vdW-DF2 relaxation in VASP, 18 runs (3 to 6 atoms): 13 to 558 s each on 8 vCPUs (AMD EPYC, Intel Xeon).", "rev-vdW-DF2 single point and bands in VASP, 2 runs (6 atoms): 176 to 348 s each on 8 vCPUs (AMD EPYC).", "rev-vdW-DF2 single point and bands with spin–orbit coupling in VASP, 2 runs (6 atoms): 552 to 581 s each on 16 vCPUs (AMD EPYC).", "rev-vdW-DF2 single points in VASP, 2 runs (6 atoms): 283 to 290 s each on 8 vCPUs (AMD EPYC).", "optB86b-vdW relaxation in VASP, 18 runs (3 to 6 atoms): 15 to 628 s each on 8 vCPUs (AMD EPYC, Intel Xeon).", "optB86b-vdW single point and bands in VASP, 2 runs (6 atoms): 153 to 335 s each on 8 vCPUs (AMD EPYC, Intel Xeon).", "optB86b-vdW single points in VASP, 2 runs (6 atoms): 188 to 284 s each on 8 vCPUs (AMD EPYC).", "LDA relaxation in VASP, 18 runs (3 to 6 atoms): 18 to 232 s each on 8 vCPUs (AMD EPYC, Intel Xeon).", "LDA single point and bands in VASP, 2 runs (6 atoms): 103 to 185 s each on 8 vCPUs (AMD EPYC).", "LDA single points in VASP, 2 runs (6 atoms): 234 to 366 s each on 8 vCPUs (AMD EPYC).", "HSE06-D3(BJ) single point in VASP, 4 runs (6 atoms): 1,332 to 1,608 s each on 32 vCPUs (AMD EPYC, Intel Xeon).", "r²SCAN+rVV10 single points with spin in VASP, 2 runs (6 atoms): 368 to 470 s each on 8 vCPUs (AMD EPYC, Intel Xeon).", "r²SCAN+rVV10 single points of the layers, together and alone, in VASP, 2 runs (6 atoms): 222 to 329 s each on 8 vCPUs (AMD EPYC)."]}